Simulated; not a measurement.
{"formula": "Ra2YIrO6", "space_group": "Fm-3m", "property": "optical response and colour of a metal", "method": {"name": "r²SCAN", "program": "dft", "known_error": "In our tests on 21 metals, its reflectance near 633 nm missed the measured one by 4 percentage points in the median, but by 19 to 28 in copper, TiN and AuAl₂, and in an earlier test by 38 in VN."}, "notes": ["The spectrum is that of independent particles, without local fields or spin–orbit coupling. The free electrons' damping isn't calculated, but taken as 0.1 eV. The transitions between bands are smeared by 0.1 eV, and their lifetimes, which would smooth peaks and dips, are left out.", "A reflectance is a flat surface's at normal incidence, and the colour is that of its mirror reflection in daylight. They and ε are means over polarisations. The film is free-standing and has that mean ε, and the sunlight is AM1.5G. The sphere is far smaller than the wavelength, and a value for a range is a mean over photon energy.", "These are the figures of the magnetic order that is given, and can change much with that order. The plasma energy and colour can be far off if the moments are false.", "The lowest plasmon is taken as the first energy at which ε₁ rises through zero with an ε₂ under 2, or under 5 if that zero is sharp. The strongest peak of energy loss can lie far higher.", "The remaining notes are on the crystal's structure and ground state.", "Nearly all the compounds of Ra from which the hull is built are copies of like elements' compounds, so a missing competing phase is likelier than usual.", "Without a U, r²SCAN can turn an insulating oxide or halide with moments into a metal.", "The magnetic orders were compared without spin–orbit coupling, which is strong on Ir, and can change which is lowest.", "r²SCAN can give a metal moments that are too large, or that the real one lacks, and can choose the wrong order."], "caution": "The crystal's structure or ground state is in some doubt; see the notes after the results.", "values": {"unscreened_plasma_energy_of_free_electrons_eV": 1.57, "lowest_plasmon_eV": 0.95, "interband_onset_eV": null, "width_of_clear_window_above_plasmon_eV": 1.03, "reflectance_percent": {"450 nm": 22, "550 nm": 19, "633 nm": 18, "650 nm": 17}, "permittivity_at_633_nm": {"ε1": 6.0, "ε2": 0.91}, "interband_ε2": {"0.5 eV": 3.0, "0.75 eV": 0.41, "1 eV": 0.06, "1.25 eV": 0.0, "1.5 eV": 0.0, "2 eV": 1.1, "3 eV": 1.5, "5 eV": 0.63}, "colour_CIELAB": {"L*": 52, "a*": -5, "b*": -2, "C*": 5}, "sunlight_absorbed_by_an_opaque_piece_percent": 79, "daylight_through_a_10_nm_film_percent": 75, "absorption_of_a_small_sphere_in_water_um2_per_um3": {"400 to 700 nm": 10, "700 to 1350 nm": 0.71}, "mean_interband_ε2_from_800_to_2500_nm": 0.36}, "structure": {"cell": {"a": 8.441}, "sites": [["Ra", "8c", 0.25, 0.25, 0.25], ["Y", "4a", 0, 0, 0], ["Ir", "4b", 0.5, 0.5, 0.5], ["O", "24e", 0.2654, 0, 0]], "relaxed_in": "r²SCAN", "starting_structure": "a guess, made by putting other elements into another crystal's structure, with its cell estimated from like compounds, by learned potentials and a fit to DFT's volumes"}, "ground_state": {"method": "r²SCAN", "program": "dft", "energy_above_hull_meV_per_atom": 0, "magnetic_order": "ferromagnetic"}, "notes_on_the_results": {"notes": ["With the transitions between bands, the lowest plasmon lies at 0.95 eV, where the mean ε₁ rises through zero and ε₂, with the free electrons' part, is 0.39.", "Up to 8 eV, the mean ε₂ of the transitions between bands has local peaks of 6.5 at 2.6 eV, 0.39 at 4.3 eV, 5.2 at 6.0 eV and 8.2 at 7.4 eV. It is already over 1 at 0.3 eV, the lowest energy that is looked at, so no onset is given. But it falls under 1 higher up. Counting only energies below 5 eV, it stays there longest from 3.47 eV, and that stretch ends at 5.07 eV. It stays under 1 from the plasmon up to 1.98 eV, which is a clear window of 1.03 eV.", "Between 0.5 and 5 eV, a small sphere of it in water absorbs with its most prominent peak at 0.75 eV, where its cross-section for each volume is 82 μm² per μm³ and ε is −3.5 + 0.98i. The sphere's plasmon needs ε₁ near −3.5 and a small ε₂.", "The remaining notes are on the crystal's structure and ground state.", "The Ir ions lie on a symmetry axis and, by a rough count from the net moment, may have their d level partly filled. Uniform strains that split it led to no clearly lower state, but no run started from a Jahn–Teller distortion that alternates from ion to ion. So r²SCAN could have missed a gap that needs such a distortion, or an order of the orbitals or charges.", "By the formula's charges, its Ir has four 5d electrons, and in an octahedron spin–orbit coupling usually leaves such an ion with no moment (J = 0). So the real crystal may well have no moments on Ir, and no order of them. In our tests K₂OsBr₆ and Ba₂YIrO₆ kept their moments even with the coupling, though both are really non-magnetic (Warzanowski et al., doi:10.1103/PhysRevB.108.125120, 2023; and Hammerath et al., arXiv:1707.06027, 2017)."]}, "run_times": {"this_property": ["r²SCAN single point with independent-particle optics (10 atoms, 1,024 k-points, 67 empty bands, k·p interpolation between the k-points, spin-polarised): 96 min on 4 vCPUs (Intel Xeon)."]}}